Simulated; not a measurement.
{"step": "cyclo[CCH2CH2CHCHCH2CH2CH]* + O* → cyclo[CCH2CH2CCHCH2CH2CH]* + OH*", "face": "Ir(211)", "about": "Part of a network of reactions for the thermal atomic layer deposition of Ir on itself. The slab was cut from the crystal at rev-vdW-DF2's lattice (a = 3.859 Å), and is 8.5 Å thick, with its lowest 50% of atoms held. It has (111) terraces three atoms wide, between (100) steps. In rev-vdW-DF2's tests of this slab with Cl, CO and an adatom, a finer k-mesh than the energies' moved an energy of adsorption by up to 0.008 eV (0.4%), a wider cell (where the site was the same) by 0.009 eV (0.5%), and more held layers by 0.02 eV (1.2%), where the percentages are of those energies' mean size.", "method": "Plane-wave PAW DFT in our DFT code. rev-vdW-DF2 made the structures and vibrations, from starts that learned potentials proposed, and r²SCAN+rVV10, optB88-vdW and RPBE are single points on those structures. optB88-vdW is close kin to rev-vdW-DF2, so their agreement shows little, and RPBE has no dispersion, so it binds large fragments too weakly. A star marks what is adsorbed. Each fragment is alone in its cell on a clean face, where a film that grows is crowded and rough. Energies are electronic, with no zero-point energy unless they say so. The slab is Ir72, with its lowest 36 atoms held, in a cell of 1.09 nm² by 25 Å, with a dipole correction. Its k-mesh is 2×2 shifted for structures and 3×3 shifted for energies, which are extrapolated from a Gaussian smearing of 0.2 eV. Each energy had a search for lower electronic states. rev-vdW-DF2's also tested for a magnet, and the other methods have spin only where it found one. Wavenumbers are with the slab held still, so by the reduced mass the stretch of a bond to one of its atoms is too low, by up to about half where that atom is much the lighter. Reactants and products are each at their lowest found, and apart, from runs that aren't among those timed here. Atoms count as bonded within 1.22 times the sum of their covalent radii plus 0.1 Å, and hollows of different stacking aren't told apart.", "search": "The learned potential PET-MAD began 18 scans and 40 guesses with the bonds half made, and refined the lowest, which it also tried at 24 other places. Another learned potential climbed from 32 copies of the lowest tops. DFT tried 1 of the lowest paths, and a lower one may exist. Moves between sites and conformers are taken to be faster than the step. One calculator jumped between all these structures, which is the likely cause of any warning on its trajectory's energy.", "known_errors": ["Against 15 barriers of small molecules on Ru, Rh, Ir and NiAl, derived from measurements (three are those of functionals that match molecular beams, one of them RPBE), the mean absolute error was 0.41 eV (46% of the mean size) in rev-vdW-DF2, 0.50 (55%) in r²SCAN+rVV10, 0.35 (39%) in optB88-vdW and 0.16 (18%) in RPBE. On average rev-vdW-DF2 put the 7 from the gas 0.56 eV (77%) too low, the 5 splittings on the surface 0.29 eV (31%) too low and the 3 recombinations 0.28 eV (22%) too high. In rev-vdW-DF2, 29 differences between them of over 0.2 eV (0.87 on average) were 58% off, and 86% had the right sign. So rev-vdW-DF2 missed our pass mark (0.2 eV and 25%, with differences under 50% off and 85% right in sign). RPBE met it. Trends between faces are barely tested. No measured case had a halogen, a precursor or a large ligand, or was on Mo or a silicide.", "A random 162 steps were searched again on PET-MAD alone, about three times as hard and from another seed. In rev-vdW-DF2 its top was over 0.1 eV lower (about 14% of a typical barrier) in 24, and that much higher in 11. Only 10 of the lower ones were converged saddles that lead to the products, and those were at most 0.5 eV lower.", "As a test of the program alone, VASP made r²SCAN+rVV10 single points on the same structures for 1099 steps of smaller fragments without spin. Its barriers differed from our DFT code's by a mean 0.004 eV (0.6% of their mean size), and by at most 0.03."], "outcome": "The top is a saddle that was converged on DFT's forces, with a negative curvature along its mode. DFT relaxations from its two sides gave the structures before and after it. Those could stop at 0.05 eV/Å, so either may be a shelf and no true minimum.", "top_above_the_reactants_eV": {"rev-vdW-DF2": 1.68, "r²SCAN+rVV10": 1.86, "optB88-vdW": 1.73, "RPBE": 1.81, "range": "0.18 eV, 10% of their mean size (0.18 eV without RPBE)"}, "reaction_energy_eV": {"rev-vdW-DF2": -0.09, "r²SCAN+rVV10": -0.04, "optB88-vdW": -0.08, "RPBE": 0.02, "range": "0.11 eV, of values near zero (0.05 eV without RPBE)", "signs": "too near zero to tell"}, "rates": {"about": "By transition-state theory, at kT/h over the highest in free energy of the top and the two sides, with no tunnelling, diffusion or count of equivalent paths. Where two fragments meet, a constant is per site, and is to be multiplied by both coverages. The adsorbate's atoms vibrate harmonically on a rigid slab, with imaginary modes and those under 50 cm⁻¹ raised to that, which understates the entropy of what is loosely bound.", "°C": [200, 300, 400], "forward": {"rev-vdW-DF2_zero_point_change_to_the_top_eV": -0.17, "rev-vdW-DF2_prefactor_over_the_top_at_300_°C_per_s": "7.3e+12", "log10_rate_constant_per_s": {"rev-vdW-DF2": [-3.4, -0.5, 1.6], "r²SCAN+rVV10": [-5.2, -2.0, 0.3], "optB88-vdW": [-3.9, -0.9, 1.2], "RPBE": [-4.7, -1.6, 0.6], "range": [1.8, 1.5, 1.3], "range_without_RPBE": [1.8, 1.5, 1.3]}}, "backward": {"rev-vdW-DF2_zero_point_change_to_the_top_eV": -0.17, "rev-vdW-DF2_prefactor_over_the_top_at_300_°C_per_s": "1.1e+13", "log10_rate_constant_per_s": {"rev-vdW-DF2": [-4.1, -1.1, 1.1], "r²SCAN+rVV10": [-5.4, -2.1, 0.2], "optB88-vdW": [-4.5, -1.4, 0.8], "RPBE": [-4.3, -1.2, 1.0], "range": [1.3, 1.0, 0.9], "range_without_RPBE": [1.3, 1.0, 0.9]}}}, "in_rev-vdW-DF2": {"apart": {"cyclo[CCH2CH2CHCHCH2CH2CH]*": "C to 2 Ir (×2); C to 1 Ir (×2); H to 1 Ir", "O*": "O to 2 Ir", "cyclo[CCH2CH2CCHCH2CH2CH]*": "C to 2 Ir (×2); C to 1 Ir (×2)", "OH*": "O to 2 Ir"}, "along_the_path": {"before": {"eV_against_the_top_on_the_structures_mesh": -1.35, "parting_C12–H13_Å": 1.1, "forming_H13–O20_Å": 2.42, "bonded": "C to 2 Ir; C to 1 Ir (×3); O to 2 Ir"}, "top": {"eV_against_the_top_on_the_structures_mesh": 0.0, "parting_C12–H13_Å": 1.55, "forming_H13–O20_Å": 1.33, "bonded": "C to 2 Ir (×2); C to 1 Ir (×2); H to 1 Ir; O to 2 Ir"}, "after": {"eV_against_the_top_on_the_structures_mesh": -1.43, "parting_C12–H13_Å": 3.04, "forming_H13–O20_Å": 0.98, "bonded": "C to 2 Ir (×2); C to 1 Ir (×2); O to 2 Ir"}}, "at_the_top": {"bonds_to_the_slab_Å": {"C1–Ir(s)": [2.08, 2.13], "C2–Ir(s)": [2.13], "C10–Ir(s)": [2.17], "C12–Ir(s)": [2.17, 2.2], "H13–Ir(s)": [1.82], "O20–Ir(s)": [1.99, 2.13]}, "own_bonds_Å": {"C1–C2": 1.49, "C2–C4": 1.54, "C4–C7": 1.54, "C7–C10": 1.52, "C10–C12": 1.44, "C12–C14": 1.53, "C1–C17": 1.53, "C14–C17": 1.54}, "bader_charge_e": -0.86, "bader_charges_e": {"C1": -0.21, "C2": -0.1, "C4": 0.04, "C7": 0.04, "C10": -0.08, "C12": -0.3, "C14": 0.05, "C17": 0.04, "O20": -0.85}, "work_function_eV": {"clean": 5.53, "with_it": 4.57}, "d_band_centre_of_the_bonded_atoms_when_clean_eV": -1.98, "largest_move_of_a_slab_atom_Å": 0.11, "wavenumbers_cm-1": "1652i 98 123 148 159 186 204 229 263 270 321 342 397 439 469 493 523 546 646 654 721 768 781 805 837 868 897 936 966 968 983 1019 1073 1100 1153 1162 1183 1188 1243 1254 1263 1284 1304 1325 1369 1398 1407 1420 1441 1481 2841 2886 2890 2899 2922 2943 2944 2968 2980 3011", "structure_Å": "C1 0.00 0.00 1.29; C2 -0.44 1.28 1.90; H3 -1.50 1.23 2.22; C4 0.41 1.78 3.07; H5 -0.05 2.70 3.46; H6 0.31 1.03 3.88; C7 1.90 2.09 2.82; H8 1.98 3.10 2.38; H9 2.41 2.15 3.80; C10 2.72 1.20 1.90; H11 3.65 1.68 1.58; C12 2.69 -0.24 1.82; H13 4.07 -0.96 1.86; C14 1.79 -1.08 2.72; H15 2.22 -2.08 2.86; H16 1.77 -0.60 3.72; C17 0.36 -1.21 2.14; H18 -0.39 -1.35 2.94; H19 0.33 -2.13 1.52; O20 5.10 -1.75 1.56; Ir(s) -0.81 -0.21 -0.61; Ir(s) 1.66 0.61 0.10; Ir(s) -0.48 2.38 0.08; Ir(s) 3.74 -1.08 0.07; Ir(s) 5.88 -2.85 0.10"}}, "run_times": ["a search for a fragment's poses with the learned potential PET-MAD (91 atoms): 522 s on 16 vCPUs (AMD EPYC).", "a search for a step's saddles with the learned potential PET-MAD (92 atoms): 1,633 s on 16 vCPUs (Intel Xeon).", "rev-vdW-DF2 search for a saddle and its ends in our DFT code, with the learned potential PET-MAD choosing the steps (92 atoms): 563 s on 16 vCPUs (AMD EPYC).", "rev-vdW-DF2 relaxation of a slab in our DFT code (72 atoms): 37 s on 16 vCPUs (AMD EPYC).", "rev-vdW-DF2 single point on a slab in our DFT code, with a search for lower electronic states, 3 runs (72 to 92 atoms): 23 to 412 s each on 16 vCPUs (AMD EPYC).", "r²SCAN+rVV10 single point on a slab in our DFT code, with a search for lower electronic states, 2 runs (72 to 92 atoms): 120 to 342 s each on 16 vCPUs (AMD EPYC).", "optB88-vdW single point on a slab in our DFT code, with a search for lower electronic states, 2 runs (72 to 92 atoms): 48 to 60 s each on 16 vCPUs (AMD EPYC).", "RPBE single point on a slab in our DFT code, with a search for lower electronic states, 2 runs (72 to 92 atoms): 37 to 207 s each on 16 vCPUs (AMD EPYC, Intel Xeon).", "searches for saddles and their ends with a learned potential, and not DFT (92 atoms): 20 s on one shared H100.", "rev-vdW-DF2 force constants of an adsorbate by finite differences in our DFT code, 4 runs (92 atoms): 581 to 2,973 s each on 16 vCPUs (AMD EPYC, Intel Xeon)."]}